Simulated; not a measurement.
{"formula": "ZrGeAs", "space_group": "P4/nmm", "property": "Bader charges", "method": {"name": "r²SCAN, with Bader's analysis of the density", "program": "our DFT code", "known_error": "In our tests on over 100 crystals, our DFT code's and VASP's mean charges of an element differed by 0.01 e in the median, and by about 0.3 e at most, in perchlorates, where our DFT code's match a calculation with all the electrons."}, "notes": ["A Bader charge is not an oxidation state: in a salt it's usually smaller, and in an alloy it also counts how the atoms share the space.", "Our own script averages the atoms' charges, and gives any maximum of the density on a bond between two like atoms of a non-metal or metalloid to those atoms.", "Electrons between the atoms, as in an electride, count as an atom's unless the density has a maximum there."], "caution": "The crystal's structure or ground state is in some doubt; see the notes after the results.", "values": {"mean_charges_e": {"Zr": 1.64, "Ge": -0.56, "As": -1.08}, "mean_basin_volumes_Å3": {"Zr": 13.9, "Ge": 19.4, "As": 23.5}}, "structure": {"origin_choice": 2, "cell": {"a": 3.687, "c": 8.354}, "sites": [["Zr", "2c", 0.25, 0.25, 0.2704], ["Ge", "2a", 0.75, 0.25, 0], ["As", "2c", 0.25, 0.25, 0.6181]], "relaxed_in": "r²SCAN", "starting_structure": "a calculated one from the Alexandria database"}, "ground_state": {"method": "r²SCAN", "program": "our DFT code", "energy_above_hull_meV_per_atom": 73, "magnetic_order": "none"}, "notes_on_the_results": {"notes": ["The remaining notes are on the crystal's structure and ground state.", "Learned potentials relaxed some other structures of this formula and put them higher, and DFT didn't calculate them, so one may still be lower."]}, "run_times": {"this_property": ["Our DFT code, r²SCAN single point with Bader charges (6 atoms, 768 k-points): 26 s on 4 vCPUs (Intel Xeon)."]}}